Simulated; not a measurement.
{"formula": "Sc2Se2S", "space_group": "C2/m", "property": "Seebeck coefficient against doping and temperature", "of": {"carriers": "electrons"}, "method": {"name": "Boltzmann equation at a constant relaxation time, on r²SCAN's bands with spin–orbit coupling", "program": "The DFT code and BoltzTraP2 26.3.1", "known_error": "In our tests on 18 doped crystals with gaps under 1 eV in r²SCAN, it missed 76 measured coefficients by 24 μV/K in the median, and nine in ten by under 100."}, "notes": ["BoltzTraP2 interpolated the bands from 450 k-points that symmetry leaves distinct, and misses further points near the edges by about 1 meV.", "Each mass is that of one parabolic band with as many electrons and the same conductivity or Seebeck coefficient. Those are of the electrons alone, and count the undoped crystal's own among them.", "The values without an axis are for grains of all orientations side by side. In so low a symmetry the axes are the conductivity's principal ones, which are found anew at each doping and temperature.", "While one sign of carrier conducts, the coefficient depends on how the relaxation time changes with energy, and not on its length. The second set of values has scattering in proportion to the density of states, which in doped crystals missed measurements by more, nearly always falling short, and sometimes had the wrong sign.", "The highest power factor is sought among the dopings of 10¹⁷ to 10²¹ per cm³ that give the coefficient the carriers' own sign, and leave the Fermi level within 0.5 eV of the gap.", "Doping only moves the Fermi level in the static crystal's bands, which is crude at 10²¹ per cm³. Phonon drag and polarons are left out, and whether the crystal can be so doped or so heated isn't calculated."], "caution": "Some of these results are doubtful; see the notes after them.", "values": {"net_doping_per_cm3": [1e+18, 1e+19, 1e+20, 1e+21], "seebeck_coefficient_microvolt_per_K": {"300 K": [-520, -324, -148, -34], "600 K": [-614, -416, -225, -69], "900 K": [-530, -465, -272, -101]}, "seebeck_coefficient_with_scattering_by_density_of_states_microvolt_per_K": {"300 K": [-451, -258, -100, -18], "600 K": [-555, -359, -175, -37], "900 K": [-386, -410, -222, -58]}, "seebeck_coefficient_by_axis_microvolt_per_K": {"best conducting": {"300 K": [-511, -316, -143, -36], "600 K": [-609, -412, -222, -73], "900 K": [-545, -464, -272, -103]}, "second": {"300 K": [-529, -333, -154, -32], "600 K": [-622, -424, -231, -64], "900 K": [-538, -468, -274, -94]}, "third": {"300 K": [-523, -327, -147, -34], "600 K": [-611, -413, -221, -70], "900 K": [-500, -462, -270, -105]}}, "conductivity_over_relaxation_time_1e18_per_ohm_m_s": {"300 K": [0.059, 0.59, 5.7, 45], "600 K": [0.054, 0.54, 5.3, 44], "900 K": [0.061, 0.5, 4.9, 41]}, "conductivity_over_relaxation_time_by_axis_1e18_per_ohm_m_s": {"best conducting": {"300 K": [0.072, 0.71, 6.6, 52], "600 K": [0.062, 0.62, 6.0, 51], "900 K": [0.069, 0.57, 5.5, 48]}, "second": {"300 K": [0.055, 0.56, 5.6, 48], "600 K": [0.054, 0.54, 5.4, 46], "900 K": [0.063, 0.52, 5.1, 42]}, "third": {"300 K": [0.049, 0.49, 4.8, 35], "600 K": [0.045, 0.45, 4.4, 34], "900 K": [0.051, 0.41, 4.0, 33]}}, "undoped_seebeck_coefficient_microvolt_per_K": {"600 K": -95, "900 K": -84}, "undoped_seebeck_coefficient_with_scattering_by_density_of_states_microvolt_per_K": {"600 K": 266, "900 K": 142}, "undoped_seebeck_coefficient_by_axis_microvolt_per_K": {"best conducting": {"600 K": -168, "900 K": -134}, "second": {"600 K": -105, "900 K": -106}, "third": {"600 K": -1, "900 K": -2}}, "undoped_conductivity_over_relaxation_time_1e18_per_ohm_m_s": {"600 K": 0.00097, "900 K": 0.034}, "undoped_conductivity_over_relaxation_time_by_axis_1e18_per_ohm_m_s": {"best conducting": {"600 K": 0.001, "900 K": 0.037}, "second": {"600 K": 0.00099, "900 K": 0.035}, "third": {"600 K": 0.00089, "900 K": 0.031}}, "undoped_carriers_of_each_sign_per_cm3": {"600 K": 9600000000000000.0, "900 K": 3.7e+17}, "fermi_level_above_the_conduction_band_bottom_eV": {"300 K": [-0.09, -0.03, 0.05, 0.26], "600 K": [-0.24, -0.12, 0.02, 0.25], "900 K": [-0.4, -0.23, -0.04, 0.23]}, "conductivity_mass_in_electron_masses": {"300 K": [0.48, 0.48, 0.5, 0.62], "600 K": [0.52, 0.52, 0.54, 0.65], "900 K": [0.57, 0.57, 0.58, 0.68]}, "seebeck_mass_in_electron_masses": {"300 K": [1.2, 1.2, 1.3, 1.1], "600 K": [1.3, 1.3, 1.3, 1.2], "900 K": [1.3, 1.3, 1.3, 1.2]}, "highest_power_factor_over_relaxation_time_1e10_W_per_m_K2_s": {"300 K": 13, "600 K": 31, "900 K": 48}, "doping_at_that_power_factor_per_cm3": {"300 K": 1e+20, "600 K": 3e+20, "900 K": 4e+20}, "seebeck_coefficient_at_that_power_factor_microvolt_per_K": {"300 K": -133, "600 K": -152, "900 K": -160}, "gap_of_these_bands_eV": 0.91}, "structure": {"cell": {"a": 6.524, "b": 11.458, "c": 6.487, "beta": 107.19}, "sites": [["Sc", "2a", 0, 0, 0], ["Sc", "2d", 0, 0.5, 0.5], ["Sc", "4g", 0, 0.3376, 0], ["Se", "8j", 0.2422, 0.164, 0.252], ["S", "4i", 0.2746, 0, 0.7685]], "relaxed_in": "r²SCAN", "starting_structure": "a calculated one, made by putting other elements into a structure from the Materials Project or the Crystallography Open Database and relaxing it with the learned potential PET-OMat"}, "ground_state": {"method": "r²SCAN", "program": "dft", "energy_above_hull_meV_per_atom": 8, "magnetic_order": "none"}, "notes_on_the_results": {"notes": ["The undoped crystal's own electrons and holes change the coefficient by 10 μV/K or more up to 10¹⁸ per cm³ at 900 K, and the second set's often at heavier doping and lower temperature too. Those values hang on the gap, and on giving electrons and holes the same relaxation time. r²SCAN usually makes a gap too narrow. HSE06 gives these bands a gap of 1.41 eV.", "The bands have a gap of 0.91 eV, against a gap of 1.01 eV without spin–orbit coupling.", "Within 0.3 eV of their bottom, the conduction bands have minima at the zone-boundary point k = (0.5, 0.5, −0.5) (2 valleys) and at the zone-boundary point k = (0, 1, 0) (one valley, 0.03 eV higher). Here k is in the reciprocal axes of the conventional cell. Valleys with a barrier of under 15 meV between them count as one.", "The undoped values hang on the gap, and the coefficient above all on the assumption that electrons and holes have the same relaxation time. At 600 and 900 K the two sets disagree even in its sign, so the bands alone don't settle it. At 600 K they hold only for a perfect crystal, since a real one's defects can outnumber so few carriers. At 300 K the gap is too wide for the sums to give them.", "The remaining notes are on the crystal's structure and ground state.", "At its size, the gap in r²SCAN is typically 20 to 40% too narrow, by our tests, and can be under half the real one."]}, "run_times": {"this_property": ["r²SCAN+SOC single point with band energies (10 atoms, 36 k-points, bands at 63 k-points): 55 s on 4 vCPUs (Intel Xeon 6975P-C).", "r²SCAN+SOC single point with band energies, 2 runs (10 atoms, 36 k-points): 36 s (bands at 213 k-points) and 37 s (bands at 214 k-points) on 16 vCPUs.", "BoltzTraP2, band interpolation and Boltzmann transport (10 atoms, 6 bands, 450 irreducible k-points): 5 s on 4 vCPUs (AMD EPYC).", "BoltzTraP2, band interpolation and search for valleys (10 atoms, 6 bands, 450 irreducible k-points): 4 s on 4 vCPUs (AMD EPYC).", "Together these used 24 vCPU-minutes."]}}